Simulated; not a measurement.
{"formula": "Lu2O3", "space_group": "Ia-3", "property": "Seebeck coefficient against doping and temperature", "of": {"carriers": "holes"}, "method": {"name": "Boltzmann equation at a constant relaxation time, on r²SCAN's bands with spin–orbit coupling", "program": "The DFT code and BoltzTraP2 26.3.1", "known_error": "In our only tests with gaps over 1 eV in r²SCAN, on three oxides and TiCoSb, whose gaps reach 2.2 eV, it fell short of all 14 measured coefficients, typically by a third."}, "notes": ["r²SCAN puts lutetium's filled 4f level too high, which may make the holes too heavy. In our tests on 66 wide-gap oxides of Lu, their conductivity mass in r²SCAN was typically 1.5 times that on HSE06's bands, and in 20 it was over twice that.", "BoltzTraP2 interpolated the bands from 33 k-points that symmetry leaves distinct, and misses further points near the edges by about 2 meV.", "Each mass is that of one parabolic band with as many holes and the same conductivity or Seebeck coefficient.", "While one sign of carrier conducts, the coefficient depends on how the relaxation time changes with energy, and not on its length. The second set of values has scattering in proportion to the density of states, which in doped crystals missed measurements by more, nearly always falling short, and sometimes had the wrong sign.", "Doping only moves the Fermi level in the static crystal's bands, which is crude at 10²¹ per cm³. Phonon drag and polarons are left out, and whether the crystal can be so doped or so heated isn't calculated.", "The remaining notes are on the crystal's structure and ground state.", "The gap in r²SCAN is typically 20 to 30% too narrow, by our tests."], "caution": "Some of these results are doubtful; see the notes after them.", "structure": {"cell": {"a": 10.358}, "sites": [["Lu", "8a", 0, 0, 0], ["Lu", "24d", 0.2831, 0, 0.25], ["O", "48e", 0.0975, 0.1417, 0.6298]], "relaxed_in": "r²SCAN", "starting_structure": "a calculated one from the Materials Project"}, "values": {"net_doping_per_cm3": [1e+18, 1e+19, 1e+20, 1e+21], "seebeck_coefficient_microvolt_per_K": {"300 K": [624, 427, 239, 90], "600 K": [736, 538, 341, 156], "900 K": [796, 598, 400, 208]}, "seebeck_coefficient_with_scattering_by_density_of_states_microvolt_per_K": {"300 K": [535, 338, 152, 7], "600 K": [656, 458, 262, 79], "900 K": [724, 526, 328, 136]}, "conductivity_over_relaxation_time_1e18_per_ohm_m_s": {"300 K": [0.0071, 0.071, 0.66, 4.2], "600 K": [0.0033, 0.033, 0.32, 2.5], "900 K": [0.0019, 0.019, 0.19, 1.6]}, "fermi_level_below_the_valence_band_top_eV": {"300 K": [-0.12, -0.06, 0.0, 0.08], "600 K": [-0.33, -0.21, -0.09, 0.04], "900 K": [-0.57, -0.4, -0.22, -0.03]}, "conductivity_mass_in_electron_masses": {"300 K": [3.9, 4.0, 4.3, 6.8], "600 K": [8.5, 8.5, 8.8, 11], "900 K": [15, 15, 15, 17]}, "seebeck_mass_in_electron_masses": {"300 K": [2.8, 2.8, 2.9, 3.2], "600 K": [3.3, 3.3, 3.3, 3.2], "900 K": [3.5, 3.5, 3.5, 3.4]}, "highest_power_factor_over_relaxation_time_1e10_W_per_m_K2_s": {"300 K": 4.5, "600 K": 6.3, "900 K": 7.0}, "doping_at_that_power_factor_per_cm3": {"300 K": 3e+20, "600 K": 7e+20, "900 K": 1e+21}, "seebeck_coefficient_at_that_power_factor_microvolt_per_K": {"300 K": 158, "600 K": 188, "900 K": 208}, "gap_of_these_bands_eV": 3.89}, "ground_state": {"method": "r²SCAN", "program": "dft", "energy_above_hull_meV_per_atom": 0, "magnetic_order": "none"}, "notes_on_the_results": {"notes": ["The bands have a gap of 3.89 eV, against a gap of 4.10 eV without spin–orbit coupling.", "Within 0.3 eV of their top, the valence bands have maxima at Γ (one valley), at Γ (one valley, shared by 2 bands, 0.11 eV lower), at H (one valley, 0.22 eV lower), at H (one valley, 0.25 eV lower) and further off at other points. Valleys with a barrier of under 15 meV between them count as one.", "The highest power factor is sought among the dopings of 10¹⁷ to 10²¹ per cm³ that give the coefficient the carriers' own sign, and leave the Fermi level within 0.5 eV of the gap. At 900 K it is still rising at one of those limits.", "The remaining notes are on the crystal's structure and ground state.", "Learned potentials relaxed some other structures of this formula and put them higher, and DFT didn't calculate them, so one may still be lower."]}, "run_times": {"this_property": ["r²SCAN+SOC single point with band energies, 3 runs (40 atoms, 3×3×3 k-mesh): from 6.0 min (bands at 11 k-points) to 11 min (bands at 31 k-points) on 16 vCPUs (AMD EPYC), summing to 24 min.", "BoltzTraP2, band interpolation and Boltzmann transport (40 atoms, 69 bands, 33 irreducible k-points): 13 s on 4 vCPUs (Intel Xeon).", "BoltzTraP2, band interpolation and search for valleys (40 atoms, 69 bands, 33 irreducible k-points): 2 s on 4 vCPUs (Intel Xeon).", "Together these used 6.5 vCPU-hours."]}}